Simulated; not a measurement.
{"material": "amorphous Si₇₃Al₂₇ oxynitride with 20% N", "nominal_atomic_percent": {"Al": 10.02, "N": 12.58, "O": 50.32, "Si": 27.08}, "how_its_cells_were_made": "The learned potential PET-MAD-S 1.6 cooled 6 melts of about 98 atoms (starting temperature 3900 to 4300 K) at 85 to 95 K/ps, with its pressure corrected to DFT's, to 45% of their starting temperature, and then to 300 K in a few ps. VASP, in r²SCAN+rVV10 without spin, then relaxed each glass's atoms and volume at 0 K. Springs kept the hot anions from pairing. So fast a quench leaves more disorder than a real glass has, and the composition may really crystallise or unmix.", "cell": "Number 2 of 6. One cell's values scatter about the glass's.", "atoms_in_the_cell": {"Al": 10, "N": 12, "O": 49, "Si": 26}, "structure": {"method": "A learned potential's quench, last relaxed in r²SCAN+rVV10 by our DFT code.", "cubic_cell_side_angstrom": 10.597, "positions_angstrom": {"Al": [[0.39, 6.15, 4.55], [6.65, 7.16, 7.59], [3.03, 7.03, 7.64], [4.19, 9.64, 2.96], [7.14, 5.74, 5.05], [5.56, 3.71, 5.97], [7.61, 5.72, 10.25], [8.36, 1.63, 3.49], [9.35, 0.69, 0.57], [6.41, 8.45, 1.11]], "N": [[9.36, 9.45, 6.74], [9.56, 9.59, 9.83], [9.21, 6.73, 10.39], [8.0, 1.79, 0.05], [1.36, 7.64, 4.03], [6.62, 4.33, 0.57], [8.15, 8.89, 1.53], [2.56, 9.24, 2.1], [9.13, 3.1, 4.26], [3.84, 8.14, 10.55], [10.57, 5.32, 2.96], [2.02, 6.51, 1.45]], "O": [[9.35, 0.5, 2.37], [10.04, 1.62, 6.17], [4.93, 7.52, 8.06], [1.69, 9.45, 9.97], [1.88, 3.68, 1.97], [3.06, 4.63, 4.07], [3.89, 7.28, 4.5], [0.24, 5.53, 8.22], [7.94, 5.42, 3.58], [0.1, 8.38, 1.54], [8.8, 4.47, 9.42], [7.37, 7.34, 5.89], [7.81, 0.4, 8.31], [3.16, 1.79, 8.87], [2.99, 1.3, 6.33], [4.13, 5.39, 0.17], [5.77, 2.51, 4.77], [7.06, 2.91, 8.25], [0.32, 1.07, 10.55], [5.48, 8.65, 2.52], [5.37, 5.33, 5.06], [2.37, 1.89, 3.92], [9.82, 6.79, 5.7], [4.28, 10.0, 8.54], [5.63, 1.41, 9.61], [3.24, 9.8, 4.58], [7.12, 4.52, 6.36], [7.64, 8.29, 8.32], [8.91, 3.59, 1.75], [5.01, 5.76, 2.58], [0.99, 10.5, 5.3], [9.25, 3.79, 7.12], [2.54, 8.32, 6.59], [4.85, 0.61, 3.12], [6.16, 9.19, 10.13], [4.31, 3.44, 7.09], [4.38, 3.03, 2.55], [1.69, 3.33, 7.57], [0.63, 0.21, 7.98], [6.38, 6.74, 0.55], [7.59, 0.12, 3.95], [2.4, 5.75, 6.63], [2.42, 6.51, 9.17], [0.48, 4.74, 0.17], [6.91, 2.27, 2.48], [3.7, 0.27, 0.34], [7.07, 5.68, 8.45], [0.46, 4.43, 5.64], [9.04, 8.66, 4.11]], "Si": [[2.88, 9.47, 0.48], [7.53, 3.04, 1.07], [1.48, 7.94, 2.33], [9.85, 3.18, 5.77], [7.9, 4.25, 7.9], [7.16, 1.6, 9.2], [2.62, 8.23, 5.0], [4.88, 8.69, 9.32], [8.95, 8.14, 5.64], [2.42, 0.64, 4.99], [5.44, 2.04, 3.27], [4.2, 0.74, 9.48], [0.51, 10.43, 9.54], [3.07, 2.5, 7.44], [1.06, 5.06, 1.66], [2.88, 3.25, 3.14], [9.14, 4.42, 3.14], [5.46, 5.44, 1.07], [9.42, 8.26, 0.53], [1.2, 4.81, 7.14], [10.13, 5.45, 9.68], [4.22, 5.78, 3.98], [8.46, 9.71, 3.0], [10.53, 0.12, 6.52], [8.56, 9.57, 8.34], [3.05, 6.61, 0.04]]}}, "density": {"method": "The volume that VASP's r²SCAN+rVV10 gave after the learned potential's quench.", "known_error": "It was 4% from the measured density (root mean square) in 45 oxide glasses and dense films.", "g_per_cm3": 2.72}, "thermal_conductivity": {"method": "Calculated by the harmonic theory of Allen and Feldman, in r²SCAN+rVV10 without spin, by our plane-wave PAW DFT code. That relaxed the cell's atoms again at its volume, to 0.003 eV/Å, and found its force constants by perturbation theory, at 500 eV and Γ. They were interpolated to 4×4×4 wavevectors, with the long-ranged forces of the Born charges. A mode's diffusivity sums its couplings to the others by the heat flux, and we gave that sum's delta function a Gaussian's standard deviation of 1.7 meV, which is four spacings of the lower half of the modes. The modes have Bose–Einstein statistics, and the structure is frozen at every temperature. Anharmonicity, the long free paths of sound waves, any electrons' heat and a film's interfaces are left out.", "known_error": "It usually reads low, and it failed its check on films. For about 55 bulk oxide glasses at room temperature, it gave a median 0.8 of the measured value, and 0.65 to 1.1 for eight in ten. About a quarter of those were measured as diffusivities, which we multiplied by our own heat capacities. For 19 oxide and nitride films the median was 0.8 too, but that range was 0.5 to 1.6, and it predicted the changes between one laboratory's films no better than assuming none. In–Zn and In–Ga–Zn oxides read 0.45 to 0.75, and no oxide of Hf or Zr could be checked. Other temperatures are nearly unchecked, and the cold values can be much lower still, as Si₃N₄'s was at 100 K.", "at_300_k_w_per_m_k": 1.14, "along_x_y_and_z_at_300_k_w_per_m_k": [1.06, 1.18, 1.18], "by_temperature_w_per_m_k": {"100 K": 0.474, "150 K": 0.719, "200 K": 0.901, "250 K": 1.04, "300 K": 1.14, "400 K": 1.28, "500 K": 1.36, "600 K": 1.42}}, "dielectric_response": {"method": "Perturbation theory in r²SCAN+rVV10 by our DFT code, on a shifted 2×2×2 mesh, with the ions' part from the harmonic modes at Γ. One soft mode can dominate that part in a cell.", "known_error": "These weren't themselves checked against measurements. In 356 oxide cells both constants were a median 2% above those of a method in VASP, whose static constant erred by about 25% against measured oxides. That one was 1.6 to 1.8 times too high for five of nine films with much La or Zr, and only 0.4 to 0.6 of the four highest measured constants, those of Nb₂O₅, SrTa₂O₆, LaLuO₃ and a bismuth borate.", "electronic_dielectric_constant": 2.72, "static_dielectric_constant": 5.99, "mean_born_charges_e": {"Al": 2.71, "N": -2.11, "O": -1.77, "Si": 3.26}}, "run_times": ["r²SCAN+rVV10 relaxation, perturbation theory with a field and Allen–Feldman sums in our DFT code (97 atoms): 328 s on 16 vCPUs (AMD EPYC)."]}